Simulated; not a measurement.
{"formula": "Mg3CoPd2Sn3", "space_group": "P-62m", "property": "Mössbauer parameters", "of": {"nucleus": "119Sn"}, "method": {"name": "r²SCAN", "program": "dft", "known_error": "In our tests its isomer shifts missed 27 measured ones by 0.12 mm/s on average, and its splittings were typically a quarter off, and too large for tin(II)."}, "notes": ["The parameters are for atoms at rest. Velocities are for the γ ray of 23.87 keV. The splitting has the sign of eQVzz, for the excited level's tabulated quadrupole moment Q of −132 mb (Stone, IAEA, INDC(NDS)-0833, 2021).", "The hyperfine field rests on the calculated magnetic order, leaves out its orbital and dipolar parts, and isn't given as a value. At Sb in Pd₂MnSb it was 15% too large (Phys. Rev. C 13, OSTI 7362589).", "The isomer shift is against CaSnO₃ or SnO₂, from the density at the nucleus by a straight line that is fitted to the measured shifts of 27 sites. How well it ranks similar crystals hasn't been tested.", "Spin–orbit coupling is left out, which can move the gradients at and beside Sn. In our tests it moved some heavy elements' by next to nothing, and Bi's in Bi₂Se₃ by over half.", "The gradients are those of the magnetic state, whose order, uneven filling of the orbitals or slight distortion can give a site a gradient or an asymmetry that the structure's symmetry forbids.", "The remaining notes are on the crystal's structure and ground state.", "r²SCAN puts the magnetic metals Cr, Fe and Co too low in energy beside many of their compounds, so one that has been made can seem unstable, most of all where that element is among its competing phases. r²SCAN puts grey tin, the reference for Sn, about 0.1 eV per atom too far below white tin, the metal (against the real difference in Mehl et al., arXiv:2010.07168). So a metal's formation energy can be about 0.1 eV too high for each Sn atom, as our fit to measured intermetallics also finds, with a wide scatter. That changes its energy above the hull only where elemental Sn is a competing phase.", "r²SCAN can give a metal moments that are too large, or that the real one lacks, and can choose the wrong order."], "caution": "The crystal's structure or ground state is in some doubt; see the notes after the results.", "values": {"sites": {"Sn": {"isomer_shift_mm_per_s": 1.88, "quadrupole_splitting_mm_per_s": -0.88, "Vzz_1e21_V_per_m2": 10.1, "asymmetry": 0.53, "Vzz_axis": "along c", "contact_hyperfine_field_T": null}}}, "structure": {"cell": {"a": 7.55, "c": 3.289}, "sites": [["Mg", "3f", 0.3878, 0, 0], ["Co", "1a", 0, 0, 0], ["Pd", "2d", "1/3", "2/3", 0.5], ["Sn", "3g", 0.7291, 0, 0.5]], "relaxed_in": "r²SCAN", "starting_structure": "a calculated one from the Alexandria database"}, "ground_state": {"method": "r²SCAN", "program": "dft", "energy_above_hull_meV_per_atom": 37, "magnetic_order": "antiferromagnetic", "kind_of_order_is_decided_in_this_method": false}, "notes_on_the_results": {"notes": ["At Sn the calculation gives a contact hyperfine field of size 4.0 to 7.7 T.", "By Löwdin's projections, Sn's valence shell holds 1.58 s and 3.29 p electrons, of which the p orbital along the axis of Vzz holds 0.95 electrons, and the two across it 1.17 each on average. These counts move charge from anions to cations, so they compare only between sites with like neighbours, and to about 0.03 electron. In our tests such counts followed large changes of a gradient, but not always those of about 10%. In a few test crystals an s electron was worth about +3.6 mm/s of shift, and a p electron −0.4.", "The remaining notes are on the crystal's structure and ground state.", "The magnetic order is undecided, since the lowest states are too close to rank with confidence."]}, "run_times": {"this_property": ["r²SCAN single point with electric field gradients, 2 runs (18 atoms, spin-polarised): 2.3 min (288 k-points) and 4.5 min (600 k-points) on 16 vCPUs (AMD EPYC).", "r²SCAN single point (18 atoms, 360 k-points, spin-polarised): 4.5 min on 16 vCPUs (AMD EPYC).", "Together these used 3.0 vCPU-hours."]}}